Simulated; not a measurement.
{"formula": "C4HClN2S2", "space_group": "P2_1/c", "property": "effective masses", "method": {"name": "r²SCAN+rVV10 without spin–orbit coupling or phonons, as the bare bands' conductivity masses, averaged over each edge's carriers at 300 K", "program": "The DFT code and BoltzTraP2 26.3.1"}, "notes": ["A carrier's mass is the harmonic mean over directions.", "The distance to the next band is the least at one k-point, among the states within 0.1 eV of the edge.", "Coordinates of k are in the reciprocal axes of the conventional cell."], "caution": "Some of these results are doubtful; see the notes after them.", "structure": {"cell": {"a": 7.537, "b": 11.092, "c": 7.941, "beta": 106.38}, "sites": [["C", "4e", 0.0788, 0.2111, 0.3482], ["C", "4e", 0.1747, 0.0776, 0.9428], ["C", "4e", 0.1992, 0.1999, 0.9561], ["C", "4e", 0.2982, 0.0023, 0.0605], ["H", "4e", 0.062, 0.0382, 0.8414], ["N", "4e", 0.1089, 0.0974, 0.375], ["N", "4e", 0.4041, 0.5552, 0.664], ["S", "4e", 0.2869, 0.0592, 0.5357], ["S", "4e", 0.3816, 0.2333, 0.6121], ["Cl", "4e", 0.1121, 0.7429, 0.8149]], "relaxed_in": "r²SCAN+rVV10", "starting_structure": "a measured one from the Crystallography Open Database"}, "values": {"electron_mass_mₑ": 2.1, "electron_masses_by_direction_mₑ": {"along b": 1.5, "along c": 2.1, "normal to the bc plane": 3.4}, "electron_density_of_states_mass_mₑ": 3.1, "effective_density_of_conduction_states_at_300_K_per_cm3": 1.3e+20, "conduction_bottom_at": "near k = (0.5, 0.46, 0)", "distance_to_the_next_conduction_band_eV": 0.0, "hole_mass_mₑ": 3.8, "hole_masses_by_direction_mₑ": {"along b": 3.2, "along c": 3.3, "normal to the bc plane": 5.9}, "hole_density_of_states_mass_mₑ": 4.9, "effective_density_of_valence_states_at_300_K_per_cm3": 2.7e+20, "valence_top_at": "near k = (0.5, 0.46, 0)", "distance_to_the_next_valence_band_eV": 0.0}, "ground_state": {"method": "r²SCAN+rVV10", "program": "dft", "energy_above_hull_meV_per_atom": 377, "magnetic_order": "none"}, "notes_on_the_results": {"notes": ["Two bands meet at the conduction bottom, to within 5 meV.", "The remaining notes are on the crystal's structure and ground state.", "In our tests on crystals of molecules, so narrow a gap in r²SCAN+rVV10 was typically 25 to 40% narrower than HSE06's, which may itself be too narrow."], "on_the_method": {"known_error": "We have no test on crystals of molecules or on bands as narrow as its holes', whose masses depend strongly on the functional, and whose real carriers often hop as small polarons."}}, "run_times": {"this_property": ["r²SCAN+rVV10 single point with band energies, 6 runs (40 atoms, 20 k-points): from 10 s (bands at 1 k-point) to 57 s (bands at 320 k-points) on 16 vCPUs (AMD EPYC), summing to 3.1 min.", "BoltzTraP2, band interpolation and Boltzmann transport (40 atoms, 8 bands, 423 irreducible k-points): 4 s on 4 vCPUs (AMD EPYC).", "Together these used 50 vCPU-minutes."]}}